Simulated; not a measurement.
{"formula": "Ag2BeSnS4", "space_group": "I-42m", "property": "Seebeck coefficient against doping and temperature", "of": {"carriers": "holes"}, "method": {"name": "Boltzmann equation at a constant relaxation time, on HSE06's bands with spin–orbit coupling, as our own script fitted them to its levels and r²SCAN's", "program": "The DFT code and BoltzTraP2 26.3.1", "known_error": "In our tests on 16 doped crystals with gaps under 1 eV in r²SCAN, it missed 66 measured coefficients by 20 μV/K in the median, and nine in ten by under 70."}, "notes": ["BoltzTraP2 interpolated the bands from 125 k-points that symmetry leaves distinct, and misses further points near the edges by about 1 meV.", "Each mass is that of one parabolic band with as many holes and the same conductivity or Seebeck coefficient.", "The values without an axis are for grains of all orientations side by side.", "While one sign of carrier conducts, the coefficient depends on how the relaxation time changes with energy, and not on its length. The second set of values has scattering in proportion to the density of states, which in doped crystals missed measurements by more, nearly always falling short, and sometimes had the wrong sign.", "Doping only moves the Fermi level in the static crystal's bands, which is crude at 10²¹ per cm³. Phonon drag and polarons are left out, and whether the crystal can be so doped or so heated isn't calculated.", "The remaining notes are on the crystal's structure and ground state.", "r²SCAN puts Cu's and Ag's filled d levels too high, so such a compound's gap is typically 0.6 to 1.1 eV too narrow, and can close."], "caution": "Some of these results are doubtful; see the notes after them.", "structure": {"cell": {"a": 5.25, "c": 12.269}, "sites": [["Ag", "4d", 0, 0.5, 0.25], ["Be", "2a", 0, 0, 0], ["Sn", "2b", 0, 0, 0.5], ["S", "8i", 0.2258, 0.2258, 0.108]], "relaxed_in": "r²SCAN", "starting_structure": "a calculated one, made by putting other elements into a structure from the Materials Project or the Crystallography Open Database and relaxing it with the learned potential PET-OMat"}, "values": {"net_doping_per_cm3": [1e+18, 1e+19, 1e+20, 1e+21], "seebeck_coefficient_microvolt_per_K": {"300 K": [583, 386, 202, 81], "600 K": [698, 500, 307, 138], "900 K": [757, 560, 363, 178]}, "seebeck_coefficient_with_scattering_by_density_of_states_microvolt_per_K": {"300 K": [503, 307, 129, 22], "600 K": [609, 411, 219, 66], "900 K": [656, 478, 283, 111]}, "seebeck_coefficient_by_axis_microvolt_per_K": {"a": {"300 K": [590, 393, 210, 89], "600 K": [709, 512, 318, 146], "900 K": [766, 569, 372, 185]}, "c": {"300 K": [572, 375, 189, 64], "600 K": [678, 480, 286, 121], "900 K": [738, 540, 344, 162]}}, "conductivity_over_relaxation_time_1e18_per_ohm_m_s": {"300 K": [0.031, 0.31, 3.0, 23], "600 K": [0.025, 0.24, 2.4, 20], "900 K": [0.02, 0.2, 1.9, 17]}, "conductivity_over_relaxation_time_by_axis_1e18_per_ohm_m_s": {"a": {"300 K": [0.028, 0.28, 2.7, 24], "600 K": [0.024, 0.24, 2.3, 21], "900 K": [0.02, 0.2, 2.0, 18]}, "c": {"300 K": [0.038, 0.38, 3.5, 22], "600 K": [0.026, 0.26, 2.5, 18], "900 K": [0.019, 0.19, 1.8, 15]}}, "undoped_seebeck_coefficient_microvolt_per_K": {"900 K": -522}, "undoped_seebeck_coefficient_with_scattering_by_density_of_states_microvolt_per_K": {"900 K": -791}, "undoped_seebeck_coefficient_by_axis_microvolt_per_K": {"a": {"900 K": -567}, "c": {"900 K": -368}}, "undoped_conductivity_over_relaxation_time_1e18_per_ohm_m_s": {"900 K": 0.001}, "undoped_conductivity_over_relaxation_time_by_axis_1e18_per_ohm_m_s": {"a": {"900 K": 0.0012}, "c": {"900 K": 0.00068}}, "undoped_carriers_of_each_sign_per_cm3": {"900 K": 9000000000000000.0}, "fermi_level_below_the_valence_band_top_eV": {"300 K": [-0.1, -0.04, 0.03, 0.14], "600 K": [-0.28, -0.16, -0.04, 0.12], "900 K": [-0.49, -0.31, -0.13, 0.08]}, "conductivity_mass_in_electron_masses": {"300 K": [0.9, 0.91, 0.94, 1.2], "600 K": [1.1, 1.2, 1.2, 1.4], "900 K": [1.4, 1.4, 1.5, 1.7]}, "seebeck_mass_in_electron_masses": {"300 K": [2.0, 2.0, 2.1, 2.8], "600 K": [2.4, 2.4, 2.5, 2.7], "900 K": [2.6, 2.6, 2.6, 2.6]}, "highest_power_factor_over_relaxation_time_1e10_W_per_m_K2_s": {"300 K": 16, "600 K": 38, "900 K": 54}, "doping_at_that_power_factor_per_cm3": {"300 K": 6e+20, "600 K": 8e+20, "900 K": 1e+21}, "seebeck_coefficient_at_that_power_factor_microvolt_per_K": {"300 K": 100, "600 K": 153, "900 K": 178}, "gap_of_these_bands_eV": 1.45}, "ground_state": {"method": "r²SCAN", "program": "dft", "energy_above_hull_meV_per_atom": 36, "magnetic_order": "none"}, "notes_on_the_results": {"notes": ["The bands are r²SCAN's, corrected by a fit to HSE06's own levels at 47 k-points. Near the edges the fit misses a point that is left out of it by about 2 meV, on average.", "The bands have a gap of 1.45 eV, against a gap of 0.78 eV in r²SCAN with spin–orbit coupling.", "Within 0.3 eV of their top, the valence bands have maxima at Γ (one valley, shared by 2 bands) and at the zone-boundary point k = (0.5, 0.5, 0) (one valley, 0.11 eV lower). Here k is in the reciprocal axes of the conventional cell. Valleys with a barrier of under 15 meV between them count as one.", "At 900 K and light doping, the undoped crystal's own electrons and holes shrink the second set's values, which then hang on the gap.", "The undoped values hang on the gap, and the coefficient above all on the assumption that electrons and holes have the same relaxation time. At 900 K they hold only for a perfect crystal, since a real one's defects can outnumber so few carriers. At 900 K the coefficient can be tens of μV/K off, since the sums count no state over 18 kT from the Fermi level. At 300 and 600 K the gap is too wide for the sums to give them.", "The highest power factor is sought among the dopings of 10¹⁷ to 10²¹ per cm³ that give the coefficient the carriers' own sign, and leave the Fermi level within 0.5 eV of the gap. At 900 K it is still rising at one of those limits."]}, "run_times": {"this_property": ["r²SCAN+SOC single point with band energies, 4 runs (8 atoms, 147 k-points): from 8 s (bands at 8 k-points) to 17 s (bands at 32 k-points) on 16 vCPUs (AMD EPYC), summing to 51 s.", "r²SCAN+SOC single point with band energies, 2 runs (8 atoms, 147 k-points): 17 s (bands at 5 k-points) and 19 s (bands at 3 k-points) on 4 vCPUs (AMD EPYC).", "Gaussian-process model of a hybrid's correction to the bands, 3 runs: 1 s each on 4 vCPUs (AMD EPYC), summing to 3 s.", "HSE06+SOC single point with band energies, 2 runs (8 atoms, 32 k-points, light settings): 84 s (bands at 17 k-points) and 1.8 min (bands at 22 k-points) on 16 vCPUs (AMD EPYC).", "BoltzTraP2, band interpolation and Boltzmann transport (8 atoms, 8 bands, 125 irreducible k-points): 5 s on 4 vCPUs (AMD EPYC).", "BoltzTraP2, band interpolation and search for valleys (8 atoms, 8 bands, 125 irreducible k-points): 2 s on 4 vCPUs (AMD EPYC).", "Together these used 67 vCPU-minutes."]}}